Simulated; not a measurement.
{"formula": "SmNbO4", "space_group": "C2/c", "property": "relaxed structure and ground state", "method": {"name": "PBE+D3", "program": "our DFT code", "in_general": "The crystal is relaxed with density functional theory in our DFT code, a plane-wave PAW code, using PBE+D3, with spin. That is PBE, a GGA functional, with the D3(BJ) correction for dispersion forces. DFT starts from a learned potential's guess (PET-MAD or PET-OMat) where that lies near the starting structure, and from the starting structure too where the guess goes far. A few collinear magnetic orders are tried wherever a moment survives, and the relaxation keeps the starting symmetry unless such an order lowers it. All this is at 0 K, for perfectly ordered crystals, without zero-point energy, spin–orbit coupling or a Hubbard U.", "caveats": ["Holding 4f in the core can leave false steps in formation energy against La and Lu, which keep it in the valence. We haven't measured them in PBE+D3. A frozen 4f shell overstates the lanthanides' contraction. In our r²SCAN tests against measured cells, insulators' volumes were typically 2% too large with Pr or Nd and 1 to 2% too small with Dy to Tm, against 0.5% too large with Y, La or Lu.", "Our PAW files hold the 4f electrons of Sm in the core, as those of a trivalent ion, so its 4f moments and levels are left out unless a method treats that shell by name."]}, "notes": ["Sm is calculated as trivalent, with its 4f electrons held in the core, so their moment and levels are left out. Its PAW file is pslibrary's, regenerated by Quantum ESPRESSO 7.5's atomic code with an added f projector that was set by agreement with VASP.", "Holding 4f in the core can leave false steps in formation energy against La and Lu, which keep it in the valence. We haven't measured them in PBE+D3. A frozen 4f shell overstates the lanthanides' contraction. In our r²SCAN tests against measured cells, insulators' volumes were typically 2% too large with Pr or Nd and 1 to 2% too small with Dy to Tm, against 0.5% too large with Y, La or Lu."], "structure": {"cell": {"a": 7.211, "b": 11.217, "c": 5.157, "beta": 131.71}, "sites": [["Sm", "4e", 0, 0.1284, 0.25], ["Nb", "4e", 0, 0.6078, 0.25], ["O", "8f", 0.1555, 0.2912, 0.6601], ["O", "8f", 0.245, 0.467, 0.1929]], "relaxed_in": "PBE+D3", "starting_structure": "a calculated one from the Materials Project", "before_relaxation": {"space_group": "C2/c", "cell": {"a": 7.21, "b": 11.226, "c": 5.167, "beta": 131.41}, "sites": [["Sm", "4e", 0, 0.1289, 0.25], ["Nb", "4e", 0, 0.606, 0.25], ["O", "8f", 0.1562, 0.2908, 0.6606], ["O", "8f", 0.2443, 0.4679, 0.1991]]}}, "values": {"volume_Å3_per_atom": 12.97, "density_g_per_cm3": 6.55, "formation_energy_eV_per_atom": -3.177, "band_gap_eV": 3.72, "least_direct_gap_eV": 3.81, "magnetic_order_without_4f_moments": "none"}, "notes_on_the_results": {"notes": ["Relaxed SmNbO₄: space group C2/c, 12 atoms in the primitive cell, 12.97 Å³ per atom, 6.55 g/cm³", "Neighbours: Sm has 8 O at 2.38 to 2.45 Å [SmO₈ triangular dodecahedron]. Nb has 6 O (2 at 1.86, 2 at 1.92 and 2 at 2.53 Å) [2 more O at 3.10 Å]. O1 has 1 Nb at 1.86 Å and 2 Sm at 2.38 and 2.43 Å. O2 has 2 Nb at 1.92 and 2.53 Å and 2 Sm at 2.40 and 2.45 Å. The shortest Nb–Nb distance is 3.54 Å, Sm–Nb 3.61 Å and Sm–Sm 3.84 Å.", "Formation energy: −3.177 eV per atom, from rhombohedral Sm (space group R-3m), bcc Nb (space group Im-3m) and O₂ molecules.", "Magnetism: no moments survive from a start with parallel spins. Sm's 4f moment is left out, since its 4f electrons are held in the core.", "Band gap (PBE+D3): 3.72 eV, indirect, from Γ to the zone-boundary point k = (0, 1, 0). The least direct gap is 3.81 eV, at the zone-boundary point k = (0, 1, 0). Here k is in the reciprocal axes of the conventional cell."]}, "run_times": {"this_calculation": ["The learned potential PET-OMat, first guess at the structure, which DFT may not use (12 atoms): 9 s on 4 vCPUs (AMD EPYC).", "Our DFT code, PBE+D3 single point, 2 runs (12 atoms): 6 s (60 k-points, spin-polarised) and 6 s (245 k-points) on 4 vCPUs (AMD EPYC).", "Our DFT code, PBE+D3 relaxation (12 atoms, 60 k-points, 10 steps): 21 s on 4 vCPUs (AMD EPYC).", "Our DFT code, PBE+D3 single point with band energies, 2 runs (12 atoms, 60 k-points): 3 s (bands at 10 k-points) and 7 s (bands at 111 k-points) on 4 vCPUs (AMD EPYC).", "s-dftd3, D3 dispersion energies at several volumes (12 atoms): 1 s on 4 vCPUs (Intel Xeon).", "Together these used 3.5 vCPU-minutes."]}}